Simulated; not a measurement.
{"formula": "Ti3Si", "space_group": "I-4", "property": "plasma frequency and Fermi velocity", "method": {"name": "r²SCAN", "program": "The DFT code and BoltzTraP2 26.3.1", "known_error": "In our tests on 28 metals, its plasma frequencies missed the measured ones by 13% in the median and were mostly too high, most of all in the magnets Fe and FeSn, at 1.7 and 2.6 times the measured."}, "notes": ["BoltzTraP2 interpolated the bands from 574 irreducible k-points. The sums over the Fermi surface are at 300 K, without spin–orbit coupling. The plasma frequency is Drude's, unscreened. All electrons are taken to have one mean free path λ, which isn't calculated. Correlations that make electrons heavier are left out.", "These are the figures of the magnetic order that is given, and can change much with that order."], "caution": "The crystal's structure or ground state is in some doubt; see the notes after the results.", "values": {"plasma_frequency_eV": 1.49, "rms_fermi_velocity_1e5_m_per_s": 1.26, "resistivity_times_mean_free_path_1e-16_ohm_m2": 30.5, "lowest_plasma_frequency_eV": 1.31, "highest_plasma_frequency_eV": 1.79, "resistivity_times_mean_free_path_along_best_axis_1e-16_ohm_m2": 21.2, "resistivity_times_mean_free_path_along_worst_axis_1e-16_ohm_m2": 39.1}, "structure": {"cell": {"a": 10.122, "c": 5.082}, "sites": [["Ti", "8g", 0.028, 0.1422, 0.2302], ["Ti", "8g", 0.0822, 0.6093, 0.0256], ["Ti", "8g", 0.1847, 0.7179, 0.4957], ["Si", "8g", 0.038, 0.208, 0.7234]], "relaxed_in": "r²SCAN", "starting_structure": "a calculated one from the Alexandria database"}, "ground_state": {"method": "r²SCAN", "program": "dft", "energy_above_hull_meV_per_atom": 23, "magnetic_order": "antiferromagnetic"}, "notes_on_the_results": {"notes": ["The plasma frequency is 1.31 eV in the ab plane and 1.79 along c, with a root mean square of 1.49. On their own k-mesh, these sums have 0.86 states per eV and atom at the Fermi level.", "The resistivity times λ is 39.1 × 10⁻¹⁶ Ω m² in the ab plane and 21.2 along c, with a harmonic mean of 30.5.", "The remaining notes are on the crystal's structure and ground state.", "Another structure of this formula, one from the Materials Project in space group P4_2/n, lies 15 meV per atom below the crystal.", "DFT often gives a metal weak moments that the real one lacks, so this one's may not be real."]}, "run_times": {"this_property": ["r²SCAN single point with band energies, 5 runs (16 atoms, 375 k-points, spin-polarised): from 81 s (bands at 94 k-points) to 2.8 min (bands at 574 k-points) on 16 vCPUs (AMD EPYC), summing to 11 min.", "BoltzTraP2, band interpolation and Boltzmann transport, 3 runs (16 atoms): from 5 s (20 bands, 94 irreducible k-points) to 6 s (22 bands, 574 irreducible k-points) on 4 vCPUs (Intel Xeon), summing to 16 s.", "Together these used 3.0 vCPU-hours."]}}